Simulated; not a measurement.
{"formula": "La3Mg", "space_group": "I4/mmm", "property": "Bader charges", "method": {"name": "r²SCAN, with Bader's analysis of the density", "program": "our DFT code", "known_error": "In our tests on over 100 crystals, our DFT code's and VASP's mean charges of an element differed by 0.01 e in the median, and by about 0.3 e at most, in perchlorates, where our DFT code's match a calculation with all the electrons."}, "notes": ["Sites are numbered by element in the order of the structure's list, and are given only where an element's atoms differ by 0.05 e or more.", "A Bader charge is not an oxidation state: in a salt it's usually smaller, and in an alloy it also counts how the atoms share the space.", "Our own script averages the atoms' charges, and gives any maximum of the density on a bond between two like atoms of a non-metal or metalloid to those atoms.", "Electrons between the atoms, as in an electride, count as an atom's unless the density has a maximum there."], "values": {"mean_charges_e": {"La": 0.15, "Mg": -0.46}, "charges_of_unlike_sites_e": {"La1": 0.1, "La2": 0.18}, "mean_basin_volumes_Å3": {"La": 35.1, "Mg": 28.6}}, "structure": {"cell": {"a": 5.063, "c": 10.436}, "sites": [["La", "2a", 0, 0, 0], ["La", "4d", 0, 0.5, 0.25], ["Mg", "2b", 0, 0, 0.5]], "relaxed_in": "r²SCAN", "starting_structure": "a calculated one from the Alexandria database"}, "ground_state": {"method": "r²SCAN", "program": "our DFT code", "energy_above_hull_meV_per_atom": 34, "magnetic_order": "none"}, "notes_on_the_results": {"notes": ["The remaining notes are on the crystal's structure and ground state.", "Another structure of this formula, one built by analogy with a form of Tb₃Mg, in space group P4/mmm, lies 29 meV per atom below the crystal."]}, "run_times": {"this_property": ["Our DFT code, r²SCAN single point with Bader charges (4 atoms, 1,600 k-points): 26 s on 4 vCPUs (Intel Xeon)."]}}